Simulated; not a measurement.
{"formula": "LiBaGaO3", "space_group": "Cmcm", "property": "refractive index and optical absorption", "method": {"name": "r²SCAN by independent particles, moved to HSE06's gap, without excitons, local fields, phonons or spin–orbit coupling", "program": "dft", "known_error": "In our tests on 54 crystals with direct gaps over 1.2 eV, it missed the refractive index measured below the gap by 3% on average, while Abbe numbers were about a quarter too high, and absorption near the edge was often only half the measured."}, "notes": ["Coordinates of k are in the reciprocal axes of the conventional cell.", "The remaining notes are on the crystal's structure and ground state.", "The gap in r²SCAN is typically 20 to 30% too narrow, by our tests."], "structure": {"cell": {"a": 5.522, "b": 10.061, "c": 5.452}, "sites": [["Li", "4c", 0, 0.07, 0.25], ["Ba", "4c", 0, 0.7749, 0.25], ["Ga", "4c", 0, 0.4492, 0.25], ["O", "4c", 0, 0.2631, 0.25], ["O", "8e", 0.2629, 0, 0]], "relaxed_in": "r²SCAN", "starting_structure": "a calculated one from the Alexandria database"}, "values": {"refractive_index_at_long_wavelengths": 1.89, "electronic_permittivity": 3.58, "refractive_index_at_589_nm": 1.92, "refractive_index_at_589_nm_by_polarisation": {"along a": 1.92, "along b": 1.91, "along c": 1.94}, "birefringence_at_long_wavelengths": 0.032, "birefringence_at_589_nm": 0.035, "abbe_number": 42, "onset_of_direct_absorption_at_1_per_μm_eV": 5.52, "onset_above_band_gap_eV": 0.63, "onset_of_direct_absorption_at_10_per_μm_eV": 5.96, "direct_absorption_at_589_nm_per_μm": 0, "efficiency_of_an_ideal_solar_cell_0.5_μm_thick_by_direct_absorption_percent": 0.0}, "ground_state": {"method": "r²SCAN", "program": "dft", "energy_above_hull_meV_per_atom": 32, "magnetic_order": "none"}, "notes_on_the_results": {"notes": ["Every transition is moved up by 0.92 eV, which makes the least direct gap 4.90 eV, as in HSE06. That is also its band gap, to within 0.02 eV.", "The transition across r²SCAN's least direct gap, at the zone-boundary point k = (0, 1, 0), is forbidden or nearly so: its Kane energy 2|p|²/m is under 0.01 eV. The first transition at that point whose mean Kane energy is 1 eV or more lies 1.09 eV higher.", "Direct absorption that is under 1 per μm, but can still matter in a thick piece, begins at the least direct gap of 4.90 eV.", "Some polarisation reaches 1 per μm at 5.49 eV, and at 5.74 eV all of them do, a spread of 0.25 eV. By axis, it is first reached at 5.49 eV along a, 5.74 eV along b and 5.54 eV along c.", "Up to 12 eV, the mean ε₂, smoothed by 0.1 eV, has a peak of 4.7 at 8.5 eV.", "The onsets share the error of HSE06's gap. In our tests on crystals other than halides to which it gave 4 to 6 eV, HSE06 missed 14 measured band gaps by 0.4 eV on average, nearly always too narrow, and 28 edges of absorption by as much, either way."]}, "run_times": {"this_property": ["HSE06 single point with band energies (12 atoms, 36 k-points, bands at 4 k-points): 15 s on 16 vCPUs (Intel Xeon).", "r²SCAN single point with independent-particle optics (12 atoms, 5×5×5 k-mesh, 89 bands, k·p interpolation between the k-points): 46 s on 4 vCPUs (Intel Xeon).", "r²SCAN single point with independent-particle optics (12 atoms, 5×5×5 k-mesh, 1 k-point for the optics, 31 empty bands): 15 s on 4 vCPUs (Intel Xeon).", "Together these used 8.1 vCPU-minutes."]}}